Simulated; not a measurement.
{"formula": "DyCrB4", "space_group": "Pbam", "property": "magnetic ground state among collinear orders", "method": {"name": "r²SCAN", "program": "our DFT code", "known_error": "On metals of V to Ni other than oxides and halides in our tests, it told rightly whether a magnet has a net moment or is an antiferromagnet in 82 of 96, made strong magnets' net moments 14% too large on average, and gave moments to 13 of 22 that have no magnetic order. Its competing phases and elements may have used one too. Put on one zero, their energies agreed within 0.13 meV per atom in nine of ten, but about one magnetic run in fifty ended in another state."}, "notes": ["The moments are spins alone, and a site's is that within a sphere whose radius is about 0.4 of its atom's shortest bond.", "Dy is calculated as trivalent, with its 4f electrons held in the core, so their moment and levels are left out. Its PAW file is pslibrary's, regenerated with an added f projector that was set by agreement with VASP.", "r²SCAN can give a metal moments that are too large, or that the real one lacks, and can choose the wrong order."], "caution": "Some of these results are doubtful; see the notes after them.", "values": {"magnetic_order_without_4f_moments": "antiferromagnetic", "kind_of_order_is_decided_in_this_method": true, "net_moment_without_4f_moments_μB_per_formula_unit": 0.0, "site_moments_without_4f_moments_μB": {"Cr": [1.64, -1.64]}, "list_of_orders": [{"order": "the ground state's order (spins opposed in all of the Cr–Cr pairs at 2.38 Å, none at 3.43 Å, all at 4.83 Å and all at 4.87 Å)", "energy_meV_per_magnetic_atom": -212}, {"order": "spins opposed in all of the Cr–Cr pairs at 2.38 Å, none at 3.43 Å, all at 4.83 Å and none at 4.87 Å", "energy_meV_per_magnetic_atom": -159}, {"order": "spins opposed in all of the Cr–Cr pairs at 2.38 Å, none at 3.43 Å, none at 4.83 Å and half at 4.87 Å", "energy_meV_per_magnetic_atom": -155}, {"order": "spins opposed in half of the Cr–Cr pairs at 2.38 Å, none at 3.43 Å, half at 4.83 Å and half at 4.87 Å (0.4 to 1.5 μB on Cr)", "energy_meV_per_magnetic_atom": -98}, {"order": "parallel spins (0.7 μB on Cr)", "energy_meV_per_magnetic_atom": 0}]}, "structure": {"cell": {"a": 5.935, "b": 11.476, "c": 3.453}, "sites": [["Dy", "4g", 0.1239, 0.1513, 0], ["Cr", "4g", 0.1262, 0.4173, 0], ["B", "4h", 0.0251, 0.6911, 0.5], ["B", "4h", 0.1132, 0.5465, 0.5], ["B", "4h", 0.1375, 0.9678, 0.5], ["B", "4h", 0.2178, 0.8154, 0.5]], "relaxed_in": "r²SCAN", "starting_structure": "a calculated one from the Materials Project"}, "ground_state": {"method": "r²SCAN", "program": "our DFT code", "energy_above_hull_meV_per_atom": 0}, "notes_on_the_results": {"notes": ["By their coarse meshes of k-points, the list's energies can be several meV off.", "Spins are opposed in all of the Cr–Cr pairs at 2.42 Å and in none at 3.45 Å. The spins form alternating (010) layers, 1.9 to 3.8 Å apart.", "This is the lowest state found from 20 collinear starts. The list's distances and energies, per Cr, are from rougher runs with fewer k-points, on the structure relaxed from parallel spins. With the two compared states relaxed and with the full k-points, this state lies 220 meV per Cr below parallel spins. The list leaves out further states, from −55 up."]}}